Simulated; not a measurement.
{"material": "TaV₂ on Si(001)", "family": "metallic compounds on silicon and germanium", "design": {"semiconductor": "Si", "face": "(001)", "contact": "TaV2"}, "name": "TaV₂ on Si(001)", "semiconductor": "Si", "semiconductor_face": "(001)", "contact": "TaV2", "contact_structure": "relaxed from COD 1527465", "contact_space_group": "Fd-3m", "spin": "none, so any magnetic order is left out", "terminating_element": null, "segregated_element": null, "method": "Periodic cells of alternating semiconductor and contact, each with two interfaces and its own orientation of the contact, which takes the strain. The learned potential PET-MAD chose each cell's endings and arrangement. Our DFT code then relaxed all but the semiconductor's middle in r²SCAN (PAW, 480 eV). A barrier joins r²SCAN's Fermi level to the bulk's HSE06 band edges through the electrostatic potential in that middle, with spin–orbit coupling in the valence edge. It and the interface energy are means of the cell's two interfaces. The interface energy is against the bulk semiconductor and the strained contact, whose strain energy is the learned potential's, at the chemical potentials given, which are in the middle of any range that is left free, and against the pure element for any added atoms. That with no reservoir has each cell at the potentials that favour it least, of those that the two crystals allow. A relaxation has settled once its forces are under 0.12 eV/Å and the next step promises under 0.03 eV, or once they are under 0.35 eV/Å and two steps have gained under 0.03 eV.", "check_against_measurements": {"summary": "This method failed its comparison with measurements on such contacts. Against published barriers of 12 compound contacts on Si and Ge, half of them sputtered nitrides and most with one reading, it was 0.30 eV off (root mean square). The difference between two contacts was 0.36 eV off, which is worse than the 0.26 eV of predicting none, and had the right sign in only 7 of 18 pairs that differ by 0.2 eV or more. Three of the nitrides, including the worst miss, had an amorphous layer at the interface, which the calculation lacks, but it fails without them too. SiGe and interface energies are unchecked. So these values are this method's, and aren't known to be a real contact's.", "properties": {}}, "notes": ["every interface is clean and at 0 K; the search lets the outer 3 to 4 Å of each crystal mix, which for a reactive metal can take up most or all of the contact, as that may be only 11 Å thick", "the search is short and can miss the lowest arrangement, and the barriers have no image lowering or band bending", "the k-mesh is shifted to leave out the zone's centre, so states at a band's very edge aren't sampled; a negative barrier means that the Fermi level lies in the band, and its size is rough", "VASP supplied the band edges' small steps from the k-mesh to the true extrema, and the spin–orbit shift"], "caution": "Some of these results are doubtful; see the notes after them.", "electron_barrier_eV": 0.45, "hole_barrier_eV": 0.67, "hse06_band_gap_eV": 1.12, "interface_energy_J_per_m2": 0.33, "interface_energy_with_no_reservoir_J_per_m2": 0.36, "values_are": "means over the cells", "cells_without_a_result": 0, "barrier_standard_error_eV": 0.14, "barrier_standard_error_is": "from the 0.14 eV by which such a contact's cells usually scatter", "chemical_potentials_against_the_elements_eV": {"Si": 0.0, "Ta": -0.18, "V": -0.09}, "cells": [{"contact_face": "(100)", "contact_strains_percent": [-3.1, -3.1], "area_angstrom2": 118.4, "formula": "Si129Ta42V80", "electron_barrier_eV": 0.45, "hole_barrier_eV": 0.67, "interface_energy_J_per_m2": 0.33, "depth_of_the_deepest_atom_whose_bonding_differs_from_the_bulks_angstrom": 5.2, "k_mesh": [4, 4, 1], "largest_force_eV_per_angstrom": 0.106, "relaxation_settled": true, "thickest_mixed_layer_angstrom": 2.1, "contact_atoms": 122, "contact_atoms_over_3.6_angstrom_from_the_semiconductors": 74, "structure_from_the_learned_potential": {"lattice_angstrom": [[7.693, 7.693, 0.0], [-7.693, 7.693, 0.0], [-2.422, -1.278, 35.576]], "species": ["Ta", "Ta", "Ta", "Ta", "Ta", "V", "V", "V", "V", "V", "V", "V", "V", "V", "V", "Ta", "Ta", "Ta", "Ta", "Ta", "Si", "V", "V", "V", "V", "V", "Si", "Si", "Si", "V", "V", "Si", "Si", "V", "V", "Si", "Ta", "Si", "Si", "Si", "V", "Si", "Si", "Si", "Si", "Si", "Si", "Si", "Si", "Si", "Si", "Si", "Si", "Si", "Si", "Si", "Si", "Si", "Si", "Si", "Si", "Si", "Si", "Si", "Si", "Si", "Si", "Si", "Si", "Si", "Si", "Si", "Si", "Si", "Si", "Si", "Si", "Si", "Si", "Si", "Si", "Si", "Si", "Si", "Si", "Si", "Si", "Si", "Si", "Si", "Si", "Si", "Si", "Si", "Si", "Si", "Si", "Si", "Si", "Si", "Si", "Si", "Si", "Si", "Si", "Si", "Si", "Si", "Si", "Si", "Si", "Si", "Si", "Si", "Si", "Si", "Si", "Si", "Si", "Si", "Si", "Si", "Si", "Si", "Si", "Si", "Si", "Si", "Si", "Si", "Si", "Si", "Si", "Si", "Si", "Si", "Si", "Si", "Si", "Si", "Si", "Si", "Si", "Si", "Si", "Si", "Si", "Ta", "Si", "Si", "Si", "Si", "Si", "Si", "Si", "Si", "Si", "Si", "Si", "Si", "Si", "Ta", "Ta", "Ta", "Ta", "Ta", "V", "V", "V", "V", "V", "V", "V", "V", "V", "V", "Ta", "Ta", "Ta", "Ta", "Ta", "V", "V", "V", "V", "V", "V", "V", "V", "V", "V", "Ta", "Ta", "Ta", "Ta", "Ta", "V", "V", "V", "V", "V", "V", "V", "V", "V", "V", "Ta", "Ta", "Ta", "Ta", "Ta", "V", "V", "V", "V", "V", "V", "V", "V", "V", "V", "Ta", "Ta", "Ta", "Ta", "Ta", "V", "V", "V", "V", "V", "V", "V", "V", "V", "V", "Ta", "Ta", "Ta", "Ta", "Ta", "V", "V", "V", "V", "V", "V", "V", "V", "V", "V"], "cartesian_positions_angstrom": [[-3.532, 10.384, -14.904], [-0.514, 4.227, -14.892], [5.673, 7.277, -14.791], [-5.105, 5.744, -14.78], [1.066, 8.84, -14.769], [-5.483, 8.426, -14.075], [-3.232, 7.696, -14.026], [-0.163, 1.499, -14.042], [1.418, 6.201, -14.017], [3.828, 5.365, -14.002], [5.293, 9.956, -13.966], [-0.887, 6.925, -13.887], [-1.64, 12.28, -13.875], [0.734, 11.504, -13.858], [2.969, 10.793, -13.85], [1.821, 3.493, -13.282], [-1.25, 9.602, -13.061], [0.253, 14.192, -13.06], [3.406, 8.083, -13.042], [-2.785, 5.021, -12.973], [-0.13, 5.166, -12.335], [-4.065, 9.313, -12.2], [-0.795, 2.907, -12.172], [-3.291, 11.499, -11.976], [-4.807, 6.986, -11.974], [0.552, 7.586, -11.9], [1.097, 1.213, -11.922], [2.649, 5.734, -11.92], [-2.246, 7.496, -11.774], [2.174, 12.379, -11.758], [1.617, 9.889, -11.718], [4.24, 10.444, -11.736], [-0.456, 11.779, -11.675], [6.077, 8.441, -11.687], [5.306, 6.102, -11.657], [0.081, 13.877, -10.467], [1.482, 3.74, -10.507], [3.589, 8.388, -10.477], [-3.419, 5.638, -10.417], [-0.379, 9.451, -10.399], [-1.612, 3.875, -10.172], [0.073, 5.985, -10.003], [-3.849, 10.085, -9.926], [-0.157, 1.827, -9.899], [3.869, 5.064, -9.861], [1.854, 9.58, -9.14], [-5.659, 5.725, -9.127], [5.332, 9.459, -9.032], [-1.782, 13.568, -8.934], [-1.924, 9.694, -8.692], [-1.87, 5.862, -8.66], [-5.791, 9.609, -8.633], [1.983, 5.693, -8.611], [1.959, 11.506, -7.664], [-5.736, 7.555, -7.558], [1.897, 7.776, -7.545], [-1.946, 3.801, -7.521], [-1.81, 11.662, -7.479], [5.727, 7.729, -7.483], [-1.941, 7.777, -7.369], [1.878, 3.803, -7.262], [0.003, -0.005, -6.167], [-0.09, 3.835, -6.067], [3.816, 11.534, -6.178], [-3.884, 7.681, -6.097], [-3.766, 11.551, -6.107], [3.813, 7.7, -6.13], [0.022, 7.695, -6.104], [0.1, 11.554, -6.145], [0.0, 1.923, -4.76], [0.0, 5.77, -4.76], [-3.846, 5.77, -4.76], [-3.846, 9.616, -4.76], [3.846, 5.77, -4.76], [3.846, 9.616, -4.76], [0.0, 9.616, -4.76], [0.0, 13.462, -4.76], [-5.77, 5.77, -3.4], [1.923, 1.923, -3.4], [-1.923, 1.923, -3.4], [-1.923, 5.77, -3.4], [-1.923, 9.616, -3.4], [5.77, 5.77, -3.4], [1.923, 5.77, -3.4], [1.923, 9.616, -3.4], [-5.77, 7.693, -2.04], [1.923, 3.846, -2.04], [-1.923, 3.846, -2.04], [-1.923, 7.693, -2.04], [-1.923, 11.539, -2.04], [5.77, 7.693, -2.04], [1.923, 7.693, -2.04], [1.923, 11.539, -2.04], [3.846, 11.539, -0.68], [-3.846, 7.693, -0.68], [0.0, 0.0, -0.68], [0.0, 3.846, -0.68], [0.0, 7.693, -0.68], [0.0, 11.539, -0.68], [3.846, 3.846, -0.68], [3.846, 7.693, -0.68], [-3.846, 5.77, 0.68], [-3.846, 9.616, 0.68], [0.0, 1.923, 0.68], [0.0, 5.77, 0.68], [0.0, 9.616, 0.68], [0.0, 13.462, 0.68], [3.846, 5.77, 0.68], [3.846, 9.616, 0.68], [-1.923, 1.923, 2.04], [-1.923, 5.77, 2.04], [1.923, 13.462, 2.04], [-5.77, 9.616, 2.04], [1.923, 5.77, 2.04], [1.923, 9.616, 2.04], [-1.923, 9.616, 2.04], [5.77, 5.77, 2.04], [-1.923, 3.846, 3.4], [-1.923, 7.693, 3.4], [-5.77, 7.693, 3.4], [1.923, 3.846, 3.4], [1.923, 7.693, 3.4], [1.923, 11.539, 3.4], [-1.923, 11.539, 3.4], [5.77, 7.693, 3.4], [0.0, 0.0, 4.76], [0.0, 3.846, 4.76], [-3.846, 3.846, 4.76], [-3.846, 7.693, 4.76], [3.846, 3.846, 4.76], [3.846, 7.693, 4.76], [0.0, 7.693, 4.76], [0.0, 11.539, 4.76], [0.731, 1.91, 6.009], [-0.001, 5.913, 6.26], [-3.968, 5.814, 6.054], [-4.502, 9.522, 6.068], [3.89, 5.73, 6.224], [3.872, 9.587, 6.052], [-0.005, 9.624, 6.016], [-0.199, 13.405, 6.251], [5.555, 8.738, 7.377], [-1.145, 4.148, 7.474], [-2.137, 6.894, 7.034], [-1.999, 9.427, 7.253], [1.937, 9.364, 7.312], [-5.846, 5.703, 7.446], [3.531, 7.203, 8.312], [-1.996, 13.193, 8.049], [0.959, 6.651, 8.447], [-4.001, 8.502, 8.337], [2.309, 11.384, 8.604], [-0.151, 2.072, 8.23], [-2.7, 4.129, 9.163], [2.176, 2.623, 9.034], [-1.768, 6.25, 9.211], [2.798, 4.789, 8.922], [-0.816, 8.761, 9.153], [-0.163, 10.997, 9.105], [4.246, 9.376, 9.31], [-6.708, 7.084, 9.299], [-2.795, 10.66, 9.596], [-4.415, 6.019, 9.871], [0.147, 4.388, 9.795], [6.24, 7.687, 9.715], [1.69, 9.077, 9.886], [4.444, 5.65, 10.507], [-0.943, 12.756, 10.518], [-4.881, 8.627, 10.631], [-0.185, 7.126, 10.744], [-2.552, 7.992, 10.724], [2.134, 6.366, 10.682], [-1.73, 2.551, 10.781], [-4.152, 3.343, 10.848], [1.254, 11.936, 10.814], [0.568, 1.669, 10.61], [2.52, 3.684, 11.534], [-2.131, 5.231, 11.675], [-0.602, 9.914, 11.618], [4.004, 8.293, 11.668], [-6.749, 6.807, 11.826], [-2.507, 11.819, 12.429], [-3.276, 9.506, 12.484], [0.58, 5.605, 12.532], [-0.185, 3.298, 12.535], [-4.042, 7.183, 12.576], [5.933, 6.412, 12.495], [-4.831, 4.88, 12.631], [-0.986, 1.02, 12.567], [1.324, 7.93, 12.559], [2.068, 10.254, 12.611], [-1.357, 7.568, 13.424], [-2.907, 2.932, 13.466], [3.262, 5.992, 13.391], [-5.962, 9.109, 13.422], [0.151, 12.189, 13.468], [-5.581, 6.409, 14.4], [0.547, 9.487, 14.351], [-0.973, 4.866, 14.344], [5.163, 7.929, 14.347], [-4.045, 11.015, 14.294], [-7.921, 7.188, 14.382], [-1.748, 10.261, 14.321], [-3.271, 5.634, 14.368], [2.859, 8.694, 14.361], [1.346, 4.088, 14.308], [0.948, 6.783, 15.254], [-0.59, 2.18, 15.259], [-2.142, 12.936, 15.248], [-3.655, 8.34, 15.26], [2.477, 11.401, 15.294], [-6.357, 7.952, 16.171], [-0.218, 11.017, 16.183], [-1.744, 6.414, 16.174], [4.399, 9.476, 16.175], [2.875, 4.861, 16.15], [0.551, 13.323, 16.187], [-0.976, 8.714, 16.179], [-2.517, 4.1, 16.181], [3.629, 7.158, 16.162], [2.11, 2.563, 16.153], [-4.434, 6.024, 17.089], [1.703, 9.091, 17.093], [0.181, 4.491, 17.065], [6.321, 7.552, 17.066], [-2.894, 10.636, 17.079], [-0.985, 12.546, 18.005], [-2.505, 7.951, 18.009], [-4.071, 3.33, 18.002], [2.098, 6.394, 18.001], [0.566, 1.794, 17.959], [4.402, 5.626, 17.997], [-4.808, 8.714, 17.983], [1.319, 11.781, 18.017], [-0.21, 7.178, 18.014], [-1.757, 2.564, 17.972], [-2.136, 5.27, 18.899], [4.003, 8.319, 18.877], [2.504, 3.712, 18.882], [-6.745, 6.779, 18.866], [-0.594, 9.863, 18.935], [5.931, 6.377, 19.79], [-3.262, 9.48, 19.835], [-4.836, 4.87, 19.837], [1.33, 7.944, 19.845], [-0.203, 3.356, 19.729], [-2.524, 11.772, 19.844], [-4.046, 7.187, 19.808], [2.074, 10.265, 19.842], [0.579, 5.651, 19.804], [-0.984, 1.013, 19.718]]}, "structure_relaxed_in_r2scan": {"lattice_angstrom": [[7.693, 7.693, 0.0], [-7.693, 7.693, 0.0], [-2.434, -1.26, 35.63]], "species": ["Ta", "Ta", "Ta", "Ta", "Ta", "V", "V", "V", "V", "V", "V", "V", "V", "V", "V", "Ta", "Ta", "Ta", "Ta", "Ta", "Si", "V", "V", "V", "V", "V", "Si", "Si", "Si", "V", "V", "Si", "Si", "V", "V", "Si", "Ta", "Si", "Si", "Si", "V", "Si", "Si", "Si", "Si", "Si", "Si", "Si", "Si", "Si", "Si", "Si", "Si", "Si", "Si", "Si", "Si", "Si", "Si", "Si", "Si", "Si", "Si", "Si", "Si", "Si", "Si", "Si", "Si", "Si", "Si", "Si", "Si", "Si", "Si", "Si", "Si", "Si", "Si", "Si", "Si", "Si", "Si", "Si", "Si", "Si", "Si", "Si", "Si", "Si", "Si", "Si", "Si", "Si", "Si", "Si", "Si", "Si", "Si", "Si", "Si", "Si", "Si", "Si", "Si", "Si", "Si", "Si", "Si", "Si", "Si", "Si", "Si", "Si", "Si", "Si", "Si", "Si", "Si", "Si", "Si", "Si", "Si", "Si", "Si", "Si", "Si", "Si", "Si", "Si", "Si", "Si", "Si", "Si", "Si", "Si", "Si", "Si", "Si", "Si", "Si", "Si", "Si", "Si", "Si", "Si", "Si", "Ta", "Si", "Si", "Si", "Si", "Si", "Si", "Si", "Si", "Si", "Si", "Si", "Si", "Si", "Ta", "Ta", "Ta", "Ta", "Ta", "V", "V", "V", "V", "V", "V", "V", "V", "V", "V", "Ta", "Ta", "Ta", "Ta", "Ta", "V", "V", "V", "V", "V", "V", "V", "V", "V", "V", "Ta", "Ta", "Ta", "Ta", "Ta", "V", "V", "V", "V", "V", "V", "V", "V", "V", "V", "Ta", "Ta", "Ta", "Ta", "Ta", "V", "V", "V", "V", "V", "V", "V", "V", "V", "V", "Ta", "Ta", "Ta", "Ta", "Ta", "V", "V", "V", "V", "V", "V", "V", "V", "V", "V", "Ta", "Ta", "Ta", "Ta", "Ta", "V", "V", "V", "V", "V", "V", "V", "V", "V", "V"], "cartesian_positions_angstrom": [[-3.522, 10.397, -14.898], [-0.48, 4.222, -14.884], [5.69, 7.284, -14.798], [-5.085, 5.746, -14.77], [1.087, 8.846, -14.743], [-5.47, 8.439, -14.081], [-3.204, 7.698, -14.02], [-0.132, 1.509, -14.02], [1.432, 6.187, -13.996], [3.836, 5.363, -13.988], [5.327, 9.948, -13.959], [-0.863, 6.904, -13.909], [-1.627, 12.3, -13.897], [0.746, 11.514, -13.865], [2.97, 10.795, -13.845], [1.842, 3.476, -13.249], [-1.243, 9.603, -13.091], [0.279, 14.21, -13.07], [3.407, 8.048, -13.008], [-2.772, 5.008, -12.969], [-0.123, 5.172, -12.294], [-4.035, 9.294, -12.181], [-0.765, 2.904, -12.152], [-3.226, 11.508, -12.028], [-4.763, 7.035, -12.039], [0.619, 7.577, -11.899], [1.142, 1.198, -11.893], [2.665, 5.708, -11.888], [-2.188, 7.487, -11.783], [2.112, 12.404, -11.784], [1.549, 9.923, -11.735], [4.247, 10.448, -11.741], [-0.462, 11.786, -11.72], [6.114, 8.401, -11.763], [5.328, 6.104, -11.696], [0.063, 13.845, -10.503], [1.458, 3.768, -10.43], [3.568, 8.435, -10.444], [-3.481, 5.62, -10.449], [-0.458, 9.315, -10.46], [-1.607, 3.848, -10.15], [0.06, 5.997, -9.971], [-3.827, 10.214, -9.92], [-0.176, 1.8, -9.913], [3.88, 5.032, -9.846], [1.797, 9.604, -9.141], [-5.676, 5.685, -9.141], [5.311, 9.478, -9.009], [-1.769, 13.569, -8.932], [-1.93, 9.684, -8.694], [-1.937, 5.849, -8.681], [-5.805, 9.608, -8.644], [1.99, 5.713, -8.595], [1.956, 11.495, -7.635], [-5.732, 7.542, -7.581], [1.877, 7.801, -7.539], [-1.944, 3.821, -7.506], [-1.796, 11.657, -7.477], [5.728, 7.732, -7.486], [-1.963, 7.762, -7.375], [1.874, 3.804, -7.261], [0.01, -0.004, -6.172], [-0.092, 3.838, -6.061], [3.821, 11.534, -6.167], [-3.898, 7.68, -6.096], [-3.763, 11.547, -6.112], [3.805, 7.705, -6.133], [0.005, 7.693, -6.108], [0.1, 11.551, -6.131], [0.0, 1.923, -4.76], [0.0, 5.77, -4.76], [-3.846, 5.77, -4.76], [-3.846, 9.616, -4.76], [3.846, 5.77, -4.76], [3.846, 9.616, -4.76], [0.0, 9.616, -4.76], [0.0, 13.462, -4.76], [-5.77, 5.77, -3.4], [1.923, 1.923, -3.4], [-1.923, 1.923, -3.4], [-1.923, 5.77, -3.4], [-1.923, 9.616, -3.4], [5.77, 5.77, -3.4], [1.923, 5.77, -3.4], [1.923, 9.616, -3.4], [-5.77, 7.693, -2.04], [1.923, 3.846, -2.04], [-1.923, 3.846, -2.04], [-1.923, 7.693, -2.04], [-1.923, 11.539, -2.04], [5.77, 7.693, -2.04], [1.923, 7.693, -2.04], [1.923, 11.539, -2.04], [3.846, 11.539, -0.68], [-3.846, 7.693, -0.68], [0.0, 0.0, -0.68], [0.0, 3.846, -0.68], [0.0, 7.693, -0.68], [0.0, 11.539, -0.68], [3.846, 3.846, -0.68], [3.846, 7.693, -0.68], [-3.846, 5.77, 0.68], [-3.846, 9.616, 0.68], [0.0, 1.923, 0.68], [0.0, 5.77, 0.68], [0.0, 9.616, 0.68], [0.0, 13.462, 0.68], [3.846, 5.77, 0.68], [3.846, 9.616, 0.68], [-1.923, 1.923, 2.04], [-1.923, 5.77, 2.04], [1.923, 13.462, 2.04], [-5.77, 9.616, 2.04], [1.923, 5.77, 2.04], [1.923, 9.616, 2.04], [-1.923, 9.616, 2.04], [5.77, 5.77, 2.04], [-1.923, 3.846, 3.4], [-1.923, 7.693, 3.4], [-5.77, 7.693, 3.4], [1.923, 3.846, 3.4], [1.923, 7.693, 3.4], [1.923, 11.539, 3.4], [-1.923, 11.539, 3.4], [5.77, 7.693, 3.4], [0.0, 0.0, 4.76], [0.0, 3.846, 4.76], [-3.846, 3.846, 4.76], [-3.846, 7.693, 4.76], [3.846, 3.846, 4.76], [3.846, 7.693, 4.76], [0.0, 7.693, 4.76], [0.0, 11.539, 4.76], [0.7, 1.907, 5.987], [-0.068, 5.909, 6.341], [-3.965, 5.812, 6.062], [-4.592, 9.534, 6.014], [3.926, 5.724, 6.259], [3.89, 9.574, 6.041], [0.029, 9.626, 6.021], [-0.177, 13.411, 6.249], [5.56, 8.72, 7.384], [-1.263, 4.01, 7.348], [-2.186, 6.942, 7.055], [-1.941, 9.431, 7.282], [1.96, 9.385, 7.327], [-5.824, 5.701, 7.454], [3.539, 7.236, 8.352], [-1.914, 13.24, 8.031], [0.947, 6.814, 8.402], [-4.029, 8.568, 8.231], [2.394, 11.428, 8.623], [-0.166, 2.083, 8.231], [-2.69, 4.179, 9.145], [2.169, 2.666, 9.006], [-1.782, 6.306, 9.212], [2.807, 4.807, 8.859], [-0.786, 8.8, 9.164], [-0.156, 11.041, 9.118], [4.277, 9.411, 9.323], [-6.698, 7.052, 9.314], [-2.814, 10.693, 9.698], [-4.406, 6.055, 9.956], [0.146, 4.427, 9.734], [6.259, 7.7, 9.753], [1.712, 9.173, 9.914], [4.438, 5.684, 10.476], [-0.934, 12.771, 10.557], [-4.85, 8.688, 10.605], [-0.171, 7.162, 10.73], [-2.537, 8.039, 10.746], [2.13, 6.407, 10.618], [-1.694, 2.609, 10.757], [-4.117, 3.386, 10.866], [1.292, 11.978, 10.806], [0.584, 1.736, 10.601], [2.522, 3.734, 11.53], [-2.119, 5.278, 11.677], [-0.592, 9.958, 11.629], [4.013, 8.321, 11.663], [-6.748, 6.855, 11.837], [-2.496, 11.871, 12.432], [-3.27, 9.545, 12.484], [0.595, 5.655, 12.506], [-0.18, 3.339, 12.518], [-4.037, 7.232, 12.578], [5.934, 6.438, 12.5], [-4.823, 4.926, 12.633], [-0.983, 1.064, 12.552], [1.328, 7.962, 12.54], [2.093, 10.305, 12.604], [-1.343, 7.61, 13.434], [-2.887, 2.965, 13.468], [3.262, 6.035, 13.386], [-5.962, 9.14, 13.426], [0.164, 12.235, 13.468], [-5.575, 6.452, 14.412], [0.563, 9.531, 14.36], [-0.959, 4.904, 14.348], [5.162, 7.965, 14.356], [-4.042, 11.054, 14.295], [-7.916, 7.219, 14.389], [-1.739, 10.305, 14.329], [-3.242, 5.676, 14.389], [2.874, 8.723, 14.369], [1.352, 4.125, 14.314], [0.954, 6.82, 15.275], [-0.585, 2.212, 15.273], [-2.136, 12.97, 15.263], [-3.647, 8.378, 15.279], [2.49, 11.437, 15.321], [-6.346, 7.987, 16.197], [-0.21, 11.048, 16.214], [-1.724, 6.454, 16.209], [4.406, 9.511, 16.208], [2.876, 4.893, 16.17], [0.558, 13.351, 16.213], [-0.963, 8.752, 16.206], [-2.504, 4.135, 16.207], [3.634, 7.188, 16.192], [2.114, 2.597, 16.174], [-4.425, 6.057, 17.13], [1.717, 9.124, 17.137], [0.189, 4.526, 17.096], [6.328, 7.584, 17.097], [-2.889, 10.663, 17.108], [-0.974, 12.568, 18.045], [-2.483, 7.982, 18.061], [-4.057, 3.359, 18.051], [2.104, 6.427, 18.04], [0.583, 1.828, 17.999], [4.406, 5.649, 18.027], [-4.804, 8.745, 18.027], [1.321, 11.813, 18.065], [-0.202, 7.22, 18.062], [-1.754, 2.599, 18.014], [-2.125, 5.295, 18.957], [4.008, 8.347, 18.935], [2.506, 3.743, 18.935], [-6.74, 6.813, 18.922], [-0.583, 9.887, 19.002], [5.932, 6.398, 19.842], [-3.257, 9.508, 19.895], [-4.822, 4.885, 19.889], [1.329, 7.971, 19.927], [-0.2, 3.378, 19.806], [-2.512, 11.795, 19.898], [-4.044, 7.216, 19.871], [2.087, 10.283, 19.912], [0.59, 5.676, 19.88], [-0.982, 1.051, 19.787]]}}], "notes_on_the_results": {"notes": ["in its cell the two crystals have mixed, so the interface isn't abrupt: the barrier there is that of the mixed layer found, and not of the contact's own crystal and face, and the interface energy includes the heat of that reaction, as far as this thin cell and short search let it go"]}, "run_times": ["structure search with the learned potential PET-MAD (251 atoms): 1,495 s on 16 vCPUs (AMD EPYC).", "r²SCAN relaxation in our DFT code (251 atoms): 384 s on 60 vCPUs (AMD EPYC).", "r²SCAN single point in our DFT code (251 atoms): 1,875 s on 60 vCPUs (AMD EPYC)."]}